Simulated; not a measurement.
{"formula": "YZn3", "space_group": "Pnma", "property": "surface energy and work function", "of": {"face": "(1 0 1)", "termination": "YZn, with Zn at 0.66 Å beneath it as cut"}, "method": {"name": "r²SCAN on a slab", "program": "dft", "known_error": "In our r²SCAN tests, work functions were 0.2 eV too low on average and up to 0.7 (37 faces of 16 crystals), and five elements' mean surface energies within 21% of measurement; compounds' are untested."}, "notes": ["The surface stress is rough: in our test on one face of a metal, it went from 0.8 to 1.9 N/m with the mesh and the thickness.", "The cut breaks 30.7 Y–Zn (2.97 to 3.41 Å) and 15.4 Zn–Zn (2.54 to 2.80 Å) bonds per nm², for the two new faces together.", "The slab is bare and stoichiometric. A learned potential (PET-OMat) chose its cut and starting positions, from which r²SCAN relaxed it, with its middle held. A reconstruction may have been missed, and no other thickness was tried."], "structure": {"cell": {"a": 6.644, "b": 4.338, "c": 10.009}, "sites": [["Y", "4c", 0.2202, 0.25, 0.1601], ["Zn", "4c", 0.0845, 0.25, 0.8541], ["Zn", "4c", 0.2761, 0.25, 0.4554], ["Zn", "4c", 0.4619, 0.25, 0.8931]], "relaxed_in": "r²SCAN", "starting_structure": "a measured one from the Crystallography Open Database", "slab": {"atoms": 32, "thickness_A": 11.1, "surface_cell": {"a": 4.34, "b": 12.01, "gamma": 90.0}}}, "values": {"surface_energy_J_per_m2": 1.42, "work_function_eV": 3.6, "tensile_surface_stress_averaged_over_directions_N_per_m": 0.7, "outer_atoms_move_out_from_slab_middle_A": {"Zn": 0.01, "Y": -0.19}}, "ground_state": {"method": "r²SCAN", "program": "dft", "energy_above_hull_meV_per_atom": 0, "magnetic_order": "none"}, "notes_on_the_results": {"notes": ["Another cut of this face gives 1.34 J/m²."]}, "run_times": {"this_property": ["The learned potential PET-OMat, first guess at the structure, which DFT may not use (16 atoms): 11 s on 4 vCPUs (Intel Xeon).", "The learned potential PET-OMat, screening and relaxations of candidate slabs, 3 runs (at most 112 atoms): from 65 s (1 face) to 5.1 min (14 faces) on 16 vCPUs (AMD EPYC), summing to 7.4 min.", "r²SCAN relaxation in a fixed cell, 6 runs (cell with vacuum): from 26 s (32 atoms, 27 k-points, 5 steps) to 2.6 min (64 atoms, 20 k-points, 5 steps) on 16 vCPUs (AMD EPYC), summing to 5.9 min.", "r²SCAN single point, 10 runs: from 17 s (16 atoms, 819 k-points) to 2.1 min (64 atoms, 42 k-points, cell with vacuum) on 16 vCPUs (AMD EPYC), summing to 7.8 min.", "Together these used 5.6 vCPU-hours.", "These runs were for 6 cuts of its faces together."]}}